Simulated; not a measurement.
{"formula": "LiBa3RuIrO9", "space_group": "P6_3mc", "property": "Mössbauer parameters", "of": {"nucleus": "193Ir"}, "method": {"name": "r²SCAN", "program": "dft", "known_error": "These runs use the DFT code's usual PAW data, as the ground state did."}, "notes": ["The hyperfine field rests on the calculated magnetic order, leaves out its orbital and dipolar parts, which can be as large, and isn't given as a value. It has hardly been tested at this nucleus, and may be several times off.", "Spin–orbit coupling is left out, which can move the gradients at and beside Ir. In our tests it moved some heavy elements' by next to nothing, and Bi's in Bi₂Se₃ by over half.", "The gradients are those of the magnetic state, whose order, uneven filling of the orbitals or slight distortion can give a site a gradient or an asymmetry that the structure's symmetry forbids.", "The gradient at Ir depends on how its open d shell is filled, which spin–orbit coupling, left out here, can change. In our tests on four salts of Fe with nearly degenerate d orbitals, the splittings were mostly 1.6 to 3 times too large.", "The remaining notes are on the crystal's structure and ground state.", "The magnetic orders were compared without spin–orbit coupling, which is strong on Ru and Ir, and can change which is lowest.", "r²SCAN can choose the wrong magnetic order, or give one to a crystal that really has none."], "caution": "The crystal's structure or ground state is in some doubt; see the notes after the results.", "values": {"sites": {"Ir": {"isomer_shift_mm_per_s": 0.82, "quadrupole_splitting_mm_per_s": -0.17, "Vzz_1e21_V_per_m2": -1.08, "asymmetry": 0, "Vzz_axis": "along c", "contact_hyperfine_field_T": null}}}, "structure": {"cell": {"a": 5.793, "c": 14.239}, "sites": [["Li", "2a", 0, 0, 0], ["Ba", "2a", 0, 0, 0.2539], ["Ba", "2b", "1/3", "2/3", 0.0889], ["Ba", "2b", "1/3", "2/3", 0.4143], ["Ru", "2b", "1/3", "2/3", 0.8509], ["Ir", "2b", "1/3", "2/3", 0.6565], ["O", "6c", 0.1744, 0.8256, 0.5867], ["O", "6c", 0.1738, 0.8262, 0.9175], ["O", "6c", 0.4831, 0.5169, 0.7504]], "relaxed_in": "r²SCAN", "starting_structure": "a calculated one from the Materials Project"}, "ground_state": {"method": "r²SCAN", "program": "dft", "energy_above_hull_meV_per_atom": 0, "magnetic_order": "ferrimagnetic"}, "notes_on_the_results": {"notes": ["The parameters are for atoms at rest. Velocities are for the γ ray of 73 keV. The splitting has the sign of eQVzz, for the ground level's tabulated quadrupole moment Q of +751 mb (Stone, IAEA, INDC(NDS)-0833, 2021).", "At Ir the calculation gives a contact hyperfine field of size 88.5 T.", "By Löwdin's projections in the DFT code, Ir's d orbitals hold 6.65 electrons, and dxy + dx²−y² − (dxz + dyz)/2 − dz² is +0.02, with z along the axis of Vzz. These counts move charge from anions to cations, so they compare only between sites with like neighbours, and to about 0.03 electron. A positive imbalance makes Vzz more positive, but uneven p orbitals, which aren't counted, often outweigh it.", "The isomer shift is against Ir metal, from the density at the nucleus by a straight line that is fitted to the measured shifts of 7 sites. So few sites make the known error itself unsure, and five of them are complex ions, which we calculated in salts of our own choice.", "The remaining notes are on the crystal's structure and ground state.", "Without a U, the gap in r²SCAN of a compound with moments on an open d shell can be several times too narrow."]}, "run_times": {"this_property": ["r²SCAN single point with electric field gradients (30 atoms, 147 k-points, spin-polarised): 2.6 min on 4 vCPUs (Intel Xeon).", "r²SCAN single point (30 atoms, 147 k-points, spin-polarised): 56 s on 16 vCPUs (Intel Xeon).", "Together these used 25 vCPU-minutes."]}}